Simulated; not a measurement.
{"formula": "KCuZrSe3", "space_group": "Cmcm", "property": "point defect", "of": {"defect": "Cu on Zr's site"}, "method": {"name": "HSE06 supercell at one k-point, with the atoms held where r²SCAN left them after a search in PBEsol, and corrected for its size", "program": "VASP 6.6.1, with our DFT code for the band gap and the permittivities, our DFT code for the step to the valence-band top, and pydefect 0.10.1 for the correction", "known_error": "This sort of defect wasn't checked systematically, but donors' levels deeper than 0.1 eV were 0.3 eV from measured ones on average, and anion vacancies' 0.5 eV. Any check of this hybrid's levels against measurement, here or in the notes, used r²SCAN's step from the supercell's highest filled level to the valence-band top. None was repeated with the hybrid's own step, which is used here. That step is calculated in our DFT code, and is taken to be the same in VASP."}, "notes": ["Each charge's spin was chosen at a k-point that splits degenerate levels, and in PBEsol unless another came close there, so a higher one may be the true one. Only the nearest neighbours are listed, so longer bonds may be left out.", "The remaining notes are on the crystal's structure and ground state.", "r²SCAN puts Cu's and Ag's filled d levels too high, so such a compound's gap is typically 0.6 to 1.1 eV too narrow, and can close."], "caution": "Some of these results are doubtful; see the notes after them.", "values": {"host_band_gap_eV": 1.01, "stable_charges": [0, -1, -2, -3], "further_charges_may_be_stable": true, "transition_levels": [{"charges": "0/-1", "above_valence_band_eV": null, "below_conduction_band_eV": null}, {"charges": "-1/-2", "above_valence_band_eV": null, "below_conduction_band_eV": null}, {"charges": "-2/-3", "above_valence_band_eV": 0.34, "below_conduction_band_eV": 0.68}]}, "structure": {"cell": {"a": 3.898, "b": 14.682, "c": 10.206}, "sites": [["K", "4c", 0, 0.2519, 0.25], ["Cu", "4c", 0, 0.5328, 0.25], ["Zr", "4a", 0, 0, 0], ["Se", "4c", 0, 0.9328, 0.25], ["Se", "8f", 0, 0.3765, 0.5541]], "relaxed_in": "r²SCAN", "starting_structure": "a calculated one from the Materials Project"}, "ground_state": {"method": "r²SCAN", "program": "our DFT code", "energy_above_hull_meV_per_atom": 0, "magnetic_order": "none"}, "notes_on_the_results": {"notes": ["Charges from −1 to −3 were calculated, in a supercell of 60 atoms whose images lie 10.2 Å apart. There, at one mean-value k-point, away from Γ, VASP relaxed twelve defect structures with PBEsol, and then, with r²SCAN, the best at each charge that the defect held. A relaxation stops, often at its first step in the second functional, once it is predicted to gain under 4 meV more in the first or 8 meV in the second, and that gain is counted. One that runs out of steps may have up to 50 meV left. The size correction (after Kumagai and Oba) uses a static permittivity of 8 to 137 by axis, from our DFT code's perturbation theory with r²SCAN. That functional gives this crystal a direct gap of only 0.51 eV, so the permittivity is a rough one, from a coarse k-mesh that avoids the points of high symmetry.", "VASP then ran HSE06 on four of the defect's structures and on the perfect cell, with the atoms held. Those are the states that were stable in r²SCAN or might become so, with any other spin that lay lowest in PBEsol but that neither of the two could hold, and the hybrid hasn't tested any other charge. The valence-band top is the perfect cell's highest level, moved by HSE06's own step from its k-point to the true top, and the gap of 1.0 eV is HSE06's by our DFT code. The step from the perfect cell's highest filled level to the valence-band top is 0.18 eV, by two HSE06 runs in our DFT code on r²SCAN's structures: the perfect supercell at its one k-point, and the crystal's own cell on a k-mesh. Having only one k-point shifts that level, usually downwards through the exact exchange, and counting the step from it cancels that error.", "A carrier is widely spread in the hybrid. In so small a cell its exchange with itself and the size correction then make its level too deep, so that isn't settled. In our tests such acceptors came out 0.15 to 0.35 eV deeper than measured.", "As the Fermi level rises through the gap, the defect's charge goes from 0 to −1, then −2, then −3. (0/−1) isn't settled: at a charge of 0, a further hole may well be held like the one before it, but this method can't show by how much. (−1/−2) isn't settled, and came out 0.09 eV above the valence-band top and 0.93 eV below the conduction-band bottom. (−2/−3) lies 0.34 eV above the valence-band top and 0.68 eV below the conduction-band bottom. It isn't known whether the defect can turn positive.", "Counting from the valence-band top, the study from r²SCAN's energies, in the same gap, has (0/−1) not settled; (−1/−2) not settled; (−2/−3) at 0.45 eV. Not all of that study's levels are settled.", "At a charge of −3, it has 3 Se at 2.40 Å and 2 Cu at 2.62 Å, where Zr had 6 Se at 2.72 Å and 4 Cu at 3.25 Å (of which 2 Cu are now 4.29 Å away and 3 Se are now 3.52 to 3.78 Å away), and lies 1.2 Å off the site. At a charge of −2, with one unpaired electron and 43% of the atoms' spin on one Cu, it has 6 Se at 2.61 to 2.76 Å and 4 Cu at 3.32 to 3.37 Å, where Zr had 6 Se at 2.72 Å and 4 Cu at 3.25 Å. At a charge of −1, with two unpaired electrons, it has 6 Se at 2.60 to 2.77 Å and 4 Cu at 3.31 to 3.37 Å, where Zr had 6 Se at 2.72 Å and 4 Cu at 3.25 Å.", "At a charge of −1 a carrier has a wide orbital, which in so small a cell gains up to 0.09 eV too much by exchange with itself, so it may be bound that much less.", "Where Cu has a partly filled d or f shell, its levels are less sure, since its structures and spins come from semilocal functionals, and a hybrid too can misplace such a shell. Not every starting structure settled in the search for a distortion that traps a hole at a charge of −3, so a lower state at a charge of −2 may have been missed."]}, "run_times": {"this_property": ["Our DFT code, r²SCAN single point (12 atoms, 48 k-points): 15 s on 4 vCPUs (Intel Xeon Platinum 8488C).", "Our DFT code, HSE06 single point with band energies (12 atoms, 81 k-points, bands at 3 k-points): 5.0 min on 16 vCPUs (Intel Xeon).", "Our DFT code, r²SCAN single point with band energies (12 atoms, 81 k-points, bands at 4 k-points): 9 s on 4 vCPUs (AMD EPYC).", "Our DFT code, r²SCAN DFPT permittivity and Born charges with their ground state (12 atoms, 48 k-points): 2.6 min on 16 vCPUs (AMD EPYC).", "Our DFT code, r²SCAN DFPT Γ-point phonons with their ground state (12 atoms, 48 k-points): 41 min on 16 vCPUs (Intel Xeon).", "pydefect, finite-size charge corrections, 28 runs: 2 to 7 s each on 4 vCPUs, summing to 92 s.", "Our DFT code, HSE06 single point of the perfect supercell for the step to the valence-band top (60 atoms, 1 k-point): 50 s on 16 vCPUs (Intel Xeon).", "Our DFT code, HSE06 single point with band edges for the step to the valence-band top (12 atoms, 84 k-points): 51 s on 16 vCPUs (Intel Xeon).", "Its runs, timed or not, include those on the perfect crystal, and the semilocal search for the defect's structures."]}}